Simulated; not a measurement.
{"step": "Ta((CH3)3CNH)(NH3)* → Ta((CH3)3CNH)(NH2)* + H*", "face": "ε-TaN(10-11)", "about": "Part of a network of reactions for the thermal atomic layer deposition of TaN on itself. The slab was cut from the crystal at rev-vdW-DF2's lattice (a = 5.210, c = 2.913 Å), and is 9.2 Å thick, with its lowest 58% of atoms held and N outermost. In rev-vdW-DF2 it had the lowest surface energy of 12 endings with the film's own formula, of 4 low-index faces that aren't polar, each in its smallest cell. In rev-vdW-DF2's tests of this slab with Cl, CO and an adatom, a finer k-mesh than the energies' moved an energy of adsorption by up to 0.02 eV (0.7%), a wider cell (where the site was the same) by 0.006 eV (0.3%), and more held layers by 0.03 eV (1.1%), where the percentages are of those energies' mean size. Vibrations are taken on a rigid slab, so by the reduced mass the stretch of a bond to one of its N, other than H's, can be a quarter or more too low. The film is taken to be this form of the crystal, though it may grow in another, or be amorphous.", "method": "Plane-wave PAW DFT in our DFT code. rev-vdW-DF2 made the structures and vibrations, from starts that learned potentials proposed, and r²SCAN+rVV10, optB88-vdW and RPBE are single points on those structures. optB88-vdW is close kin to rev-vdW-DF2, so their agreement shows little, and RPBE has no dispersion, so it binds large fragments too weakly. A star marks what is adsorbed. Each fragment is alone in its cell on a clean face, where a film that grows is crowded and rough. Energies are electronic, with no zero-point energy unless they say so. The slab is Ta48N48, with its lowest 56 atoms held, in a cell of 1.12 nm² by 27.5 Å, with a dipole correction. Its k-mesh is 2×2 shifted for structures and 3×3 shifted for energies, which are extrapolated from a Gaussian smearing of 0.2 eV. Each energy had a search for lower electronic states. rev-vdW-DF2's also tested for a magnet, and the other methods have spin only where it found one. Wavenumbers are with the slab held still, so by the reduced mass the stretch of a bond to one of its atoms is too low, by up to about half where that atom is much the lighter. Reactants and products are each at their lowest found, and apart, from runs that aren't among those timed here. Atoms count as bonded within 1.22 times the sum of their covalent radii plus 0.1 Å, and hollows of different stacking aren't told apart.", "search": "The learned potential PET-MAD began 18 scans and 40 guesses with the bonds half made, and refined the lowest, which it also tried at 24 other places. Another learned potential climbed from 32 copies of the lowest tops. DFT tried 3 of the lowest paths, and a lower one may exist. Moves between sites and conformers are taken to be faster than the step. One calculator jumped between all these structures, which is the likely cause of any warning on its trajectory's energy.", "known_errors": ["Against 15 barriers of small molecules on Ru, Rh, Ir and NiAl, derived from measurements (three are those of functionals that match molecular beams, one of them RPBE), the mean absolute error was 0.41 eV (46% of the mean size) in rev-vdW-DF2, 0.50 (55%) in r²SCAN+rVV10, 0.35 (39%) in optB88-vdW and 0.16 (18%) in RPBE. On average rev-vdW-DF2 put the 7 from the gas 0.56 eV (77%) too low, the 5 splittings on the surface 0.29 eV (31%) too low and the 3 recombinations 0.28 eV (22%) too high. In rev-vdW-DF2, 29 differences between them of over 0.2 eV (0.87 on average) were 58% off, and 86% had the right sign. So rev-vdW-DF2 missed our pass mark (0.2 eV and 25%, with differences under 50% off and 85% right in sign). RPBE met it. Trends between faces are barely tested. No measured case had a halogen, a precursor or a large ligand, or was on Mo or a silicide.", "In all 26 whole reactions that were checked against tabulated enthalpies (of metal halides, carbonyls and RuO₄), all four methods put the way from the gaseous precursor to the film too far uphill, by a mean 1.6 to 1.9 eV a molecule (47% to 57% of the mean size). Their spread doesn't show this error, and how it's shared among the steps is unknown.", "A random 162 steps were searched again on PET-MAD alone, about three times as hard and from another seed. In rev-vdW-DF2 its top was over 0.1 eV lower (about 14% of a typical barrier) in 24, and that much higher in 11. Only 10 of the lower ones were converged saddles that lead to the products, and those were at most 0.5 eV lower.", "As a test of the program alone, VASP made r²SCAN+rVV10 single points on the same structures for 1099 steps of smaller fragments without spin. Its barriers differed from our DFT code's by a mean 0.004 eV (0.6% of their mean size), and by at most 0.03."], "outcome": "The top is a saddle that was converged on DFT's forces, with a negative curvature along its mode. DFT relaxations from its two sides gave the structures before and after it. Those could stop at 0.05 eV/Å, so either may be a shelf and no true minimum.", "top_above_the_reactants_eV": {"rev-vdW-DF2": 0.5, "r²SCAN+rVV10": 0.52, "optB88-vdW": 0.54, "RPBE": 0.59, "range": "0.09 eV, 17% of their mean size (0.04 eV without RPBE)"}, "reaction_energy_eV": {"rev-vdW-DF2": -1.45, "r²SCAN+rVV10": -1.48, "optB88-vdW": -1.52, "RPBE": -1.4, "range": "0.12 eV, 8% of their mean size (0.07 eV without RPBE)", "signs": "agree"}, "rates": {"about": "By transition-state theory, at kT/h over the highest in free energy of the top and the two sides, with no tunnelling, diffusion or count of equivalent paths. Where two fragments meet, a constant is per site, and is to be multiplied by both coverages. The adsorbate's atoms vibrate harmonically on a rigid slab, with imaginary modes and those under 50 cm⁻¹ raised to that, which understates the entropy of what is loosely bound.", "°C": [200, 300, 400], "forward": {"rev-vdW-DF2_zero_point_change_to_the_top_eV": -0.18, "rev-vdW-DF2_prefactor_over_the_top_at_300_°C_per_s": "1.4e+12", "log10_rate_constant_per_s": {"rev-vdW-DF2": [8.6, 9.3, 9.7], "r²SCAN+rVV10": [8.4, 9.1, 9.6], "optB88-vdW": [8.3, 9.0, 9.5], "RPBE": [7.7, 8.5, 9.1], "range": [0.9, 0.8, 0.6], "range_without_RPBE": [0.3, 0.3, 0.2]}}, "backward": {"rev-vdW-DF2_zero_point_change_to_the_top_eV": -0.08, "rev-vdW-DF2_prefactor_over_the_top_at_300_°C_per_s": "2.7e+13", "log10_rate_constant_per_s": {"rev-vdW-DF2": [-6.6, -3.0, -0.5], "r²SCAN+rVV10": [-7.1, -3.5, -0.9], "optB88-vdW": [-7.7, -4.0, -1.3], "RPBE": [-7.0, -3.3, -0.7], "range": [1.1, 1.0, 0.8], "range_without_RPBE": [1.1, 1.0, 0.8]}}}, "in_rev-vdW-DF2": {"apart": {"Ta((CH3)3CNH)(NH3)*": "Ta to 2 N and 4 Ta; H to 1 Ta; N to 1 Ta", "Ta((CH3)3CNH)(NH2)*": "Ta to 1 N and 4 Ta; N to 1 Ta (×2)", "H*": "H to 2 Ta"}, "along_the_path": {"before": {"eV_against_the_top_on_the_structures_mesh": -0.51, "parting_N17–H19_Å": 1.03, "bonded": "Ta to 2 N and 4 Ta; H to 1 Ta; N to 1 Ta"}, "top": {"eV_against_the_top_on_the_structures_mesh": 0.0, "parting_N17–H19_Å": 1.38, "bonded": "Ta to 2 N and 4 Ta; H to 1 Ta; N to 1 Ta"}, "after": {"eV_against_the_top_on_the_structures_mesh": -1.38, "parting_N17–H19_Å": 2.76, "bonded": "Ta to 2 N and 4 Ta; H to 1 Ta; N to 1 Ta; H to 2 Ta"}}, "at_the_top": {"bonds_to_the_slab_Å": {"Ta1–N(s)": [2.04, 2.13], "Ta1–Ta(s)": [2.84, 2.85, 3.17, 3.23], "H5–Ta(s)": [2.21], "N15–Ta(s)": [2.47]}, "own_bonds_Å": {"C2–C6": 1.55, "C6–C7": 1.53, "C6–C11": 1.54, "Ta1–N15": 2.11, "C6–N15": 1.5, "Ta1–N17": 2.14, "Ta1–H19": 1.97}, "bader_charge_e": 0.52, "bader_charges_e": {"Ta1": 1.57, "C2": -0.07, "C6": 0.34, "C7": 0.01, "C11": 0.02, "N15": -1.23, "N17": -1.15}, "work_function_eV": {"clean": 4.28, "with_it": 3.24}, "d_band_centre_of_the_bonded_atoms_when_clean_eV": 0.92, "largest_move_of_a_slab_atom_Å": 0.19, "wavenumbers_cm-1": "1249i 75 77 87 99 115 138 155 165 190 197 245 259 294 312 327 362 389 456 488 491 543 547 678 733 762 870 886 921 961 967 1007 1040 1152 1182 1192 1280 1345 1353 1370 1403 1428 1431 1435 1445 1449 1470 1520 2512 2929 2935 2956 2995 3000 3008 3013 3019 3269 3377 3480", "structure_Å": "Ta1 0.00 0.00 0.99; C2 1.51 4.13 2.02; H3 0.65 4.69 1.64; H4 2.03 4.72 2.79; H5 2.28 3.88 1.23; C6 1.07 2.75 2.58; C7 2.31 1.95 2.96; H8 2.02 1.00 3.44; H9 2.93 1.71 2.08; H10 2.93 2.52 3.68; C11 0.21 3.00 3.83; H12 -0.14 2.04 4.25; H13 0.80 3.52 4.61; H14 -0.66 3.62 3.59; N15 0.21 2.01 1.61; H16 -0.73 2.42 1.70; N17 0.54 -1.39 2.52; H18 0.07 -2.29 2.65; H19 1.24 -1.50 1.33; H20 1.29 -1.28 3.21; Ta(s) -1.73 0.04 -1.27; Ta(s) 0.22 2.61 -0.79; Ta(s) 0.26 -2.63 -0.87; N(s) 0.33 0.55 -0.94; Ta(s) 2.42 -0.08 -0.50; N(s) -1.21 -1.53 0.14; Ta(s) 2.46 5.19 -0.54"}}, "run_times": ["a search for a fragment's poses with the learned potential PET-MAD (116 atoms): 1,375 s on 16 vCPUs (Intel Xeon).", "a search for a step's saddles with the learned potential PET-MAD (116 atoms): 1,753 s on 16 vCPUs (Intel Xeon).", "rev-vdW-DF2 search for a saddle and its ends in our DFT code, with the learned potential PET-MAD choosing the steps (116 atoms): 4,070 s on 16 vCPUs (Intel Xeon).", "rev-vdW-DF2 relaxation of a slab in our DFT code (96 atoms): 72 s on 16 vCPUs (AMD EPYC).", "rev-vdW-DF2 single point on a slab in our DFT code, with a search for lower electronic states, 3 runs (96 to 116 atoms): 88 to 2,725 s each on 16 vCPUs (AMD EPYC, Intel Xeon).", "r²SCAN+rVV10 single point on a slab in our DFT code, with a search for lower electronic states, 2 runs (96 to 116 atoms): 280 to 435 s each on 16 vCPUs (AMD EPYC).", "optB88-vdW single point on a slab in our DFT code, with a search for lower electronic states, 2 runs (96 to 116 atoms): 127 to 171 s each on 16 vCPUs (AMD EPYC, Intel Xeon).", "RPBE single point on a slab in our DFT code, with a search for lower electronic states, 2 runs (96 to 116 atoms): 103 to 128 s each on 16 vCPUs (AMD EPYC, Intel Xeon).", "searches for saddles and their ends with a learned potential, and not DFT (116 atoms): 27 s on one shared H100.", "rev-vdW-DF2 force constants of an adsorbate by finite differences in our DFT code, 4 runs (116 atoms): 1,272 to 1,878 s each on 16 vCPUs (AMD EPYC, Intel Xeon)."]}